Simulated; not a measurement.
{"formula": "Ra2GdNpO6", "space_group": "Fm-3m", "property": "magnetic ground state among collinear orders", "method": {"name": "r²SCAN+U (U = 1 eV on Np)", "program": "dft", "known_error": "Our tests don't give its error for the magnetic order of a compound of Np or Pu, and it can choose the wrong order, or give one to a crystal that really has none."}, "notes": ["The moments are spins alone, and a site's is that within a sphere whose radius is about 0.4 of its atom's shortest bond.", "The values with spin–orbit coupling rest on a further run, with no atom moved and the spins started along c. All the others leave it out. A small change in an actinide's spin doesn't show that the coupling matters little.", "Nearly all the compounds of Ra from which the hull is built are copies of like elements' compounds, so a missing competing phase is likelier than usual.", "The moments on neptunium are the spins alone, without the orbital moment, which opposes the spin and is usually as large or larger. The real moments on neptunium, and their order, may be quite different, or they may vanish.", "With spin–orbit coupling a gap in r²SCAN+U is usually too narrow, so it needn't be nearer the real one than the gap without."], "caution": "Some of these results are doubtful; see the notes after them.", "values": {"magnetic_order": "ferromagnetic", "kind_of_order_is_decided_in_this_method": false, "net_moment_μB_per_formula_unit": 9.0, "magnetisation_T": 0.61, "site_moments_μB": {"Gd": 6.83, "Np": 1.85, "O": -0.04}, "with_spin_orbit": {"sizes_of_spin_moments_μB": {"Gd": 6.8, "Np": 1.72}, "net_spin_moment_μB_per_formula_unit": 8.86}, "without_it_on_the_same_k_points": {"sizes_of_spin_moments_μB": {"Gd": 6.83, "Np": 1.85}, "net_spin_moment_μB_per_formula_unit": 9.0}, "list_of_orders": [{"order": "spins opposed in none of the Np–Np pairs at 6.25 Å, all at 6.27 Å and half of the Gd–Np pairs at 4.43 Å", "energy_meV_per_magnetic_atom": -0.1}, {"order": "parallel spins", "energy_meV_per_magnetic_atom": 0}, {"order": "spins opposed in 2/3 of the Np–Np pairs at 6.25 Å, 1/3 at 6.27 Å and half of the Gd–Np pairs at 4.43 Å", "energy_meV_per_magnetic_atom": 0.1}, {"order": "Gd opposed to Np (spins opposed in none of the Np–Np pairs at 6.25 Å, none at 6.27 Å and all of the Gd–Np pairs at 4.43 Å)", "energy_meV_per_magnetic_atom": 1.6}]}, "structure": {"cell": {"a": 8.851}, "sites": [["Ra", "8c", 0.25, 0.25, 0.25], ["Gd", "4a", 0, 0, 0], ["Np", "4b", 0.5, 0.5, 0.5], ["O", "24e", 0.2576, 0, 0]], "relaxed_in": "r²SCAN+U (U = 1 eV on Np)", "starting_structure": "a guess, made by putting other elements into another crystal's structure, with its cell estimated from like compounds, by learned potentials and a fit to DFT's volumes"}, "ground_state": {"method": "r²SCAN+U", "program": "dft", "energy_above_hull_meV_per_atom": 0}, "notes_on_the_results": {"notes": ["By their coarse meshes of k-points, the list's energies can be several meV off.", "The magnetic order is undecided, since the lowest states are too close to rank with confidence. One of them has opposed spins and no net moment, and the values are for another.", "No state is clearly lower than this one, of those found from six collinear starts. The list's distances and energies, per Gd or Np atom, are from rougher runs with fewer k-points, on the structure relaxed from parallel spins. With the full k-points, and relaxed only where that promised a gain, the best other state lies 0.1 meV per Gd or Np atom lower. That is so slight that parallel spins are shown by convention. The gap depends on the order: in r²SCAN+U and on the same k-points, another state, with opposed spins and no net moment, has a gap that is 0.21 eV wider. The list leaves out further states, from +0.3 up.", "An order of the f orbitals strains the crystal by up to 0.3% and shifts atoms by up to 0.01 Å, which is averaged out in the structure that is given.", "The electrons with a U may settle in several states, and this is the lowest that a search found in this cell. The orbitals with a U have less symmetry than the starting structure, and the atoms were free to follow. A run that starts from free atoms' orbitals, with high parallel spins, ends instead in a metal. Before DFT's relaxation, which may have begun from a structure that a learned potential had relaxed, that lies 67 meV per atom above the lowest state that a search of the orbitals finds."]}}